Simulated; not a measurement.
{"film": "amorphous In–Ga–Zn oxide (In:Ga:Zn = 10:1:1)", "defect": "one added H", "method": "Plane-wave PAW DFT in VASP 6.6.1, with the potentials In_d, Ga_d_GW, Zn, O and H, at 450 eV, in a periodic amorphous cell of about 72 metal atoms, made self-consistent at the one k-point (¼, ¼, ¼). Each run begins with a rough one in PBEsol, which in a charged cell gives a BRMIX warning, as it starts from neutral atoms. Every run is a single point at a structure that r²SCAN relaxed in our DFT code, in a cell that a learned potential had quenched. A defect's structure is a minimum from a search about one site. It needn't be the lowest there, nor its charge the stable one. The cell has one defect for about 100 O, and a uniform background cancels any charge. Its O are matched to the perfect film's by the least movement, which also names any vacant site, and a distance from the defect is from the nearest of that site and its H. r²SCAN and LAK are meta-GGAs, and HSE06 is a screened hybrid. A shift is a core electron's binding energy, as XPS sees it, less its element's mean in the perfect cell. An initial-state shift has no hole, and is that of the depth of r²SCAN's 1s level, for the metals too. A shift with the hole comes from the cost in total energy of taking an electron from one atom's O 1s, In 3d, Ga 2p or Zn 2p shell and out of the cell, while the valence electrons relax, without spin, and the atoms and the other core electrons are held. That cost less the 1s level's depth is set against its mean over eight O, or two atoms of that metal, drawn at random from the perfect cell, and the difference is added to the initial-state shift. A defect's cell is aligned with the perfect one on the levels of the half of the atoms that lie furthest from the defect. The atoms described are any hydroxyl's O, the nearest metal to any H on metal and, where electrons are trapped, the nearby metal or pair of metals whose spheres gain most s electrons in r²SCAN. Beside an H, those must also match the metals that hold the electrons in our DFT code. If that leaves no O or no metal, the most changed one is added, which is that within 4 Å whose 1s level the defect moves most, up or down. In, Ga and Zn count as bonded to O within 2.65, 2.35 and 2.5 Å, and to H within 2.45, 2.2 and 2.25, and H to O within 1.3.", "film's_making": "The film is modelled by 7 cubic, periodic and stoichiometric cells of 177 atoms, with no surface and no hydrogen of their own. A learned potential cooled each from a melt, at 30 K/ps from 1,900 to 700 K, at no pressure. Most compositions were cooled more slowly, but those like this one then tend to crystallise. 1 more of this film's cells was dropped for beginning to crystallise. r²SCAN relaxed the cells to zero pressure, though a cube keeps a shear stress of about 1 GPa, and aged them: it put a vacancy (neutral, and +2) or a proton at each O, or a hydride beside each metal atom, relaxed, undid that and relaxed again, and kept any form that was over 0.04 eV lower with no O–O or metal–metal bond. A wider search can still find lower ones. A sputtered or ALD film isn't made so, and its structure may differ.", "known_errors": "An initial-state shift can have the wrong sign beside a defect: in our first 450 or so defects, r²SCAN's hole added 0.4 to 1.0 eV at a hydroxyl, and took 0.3 to 1.0 eV from a metal with trapped electrons, 0.2 ± 0.1 from a hydride's metal and 0.1 ± 0.2 from an O beside a vacancy. Beside a charged defect that was alone, with no free carriers, the shifts would be roughly 0.2 eV higher for each positive charge and lower for each negative one, which can be 100% of them, and that isn't added. The few drawn atoms leave the zero of the shifts with a hole unsure by about 0.04 eV, or 8% of a shift of 0.5 eV. In five defects' cells, a cutoff of 600 eV or four k-points moved r²SCAN's shifts by at most 0.01 eV, or 2% of their mean size. Between gases, such shifts were within about 5% of those of PySCF with all electrons, though each metal had only two or three gases. No larger cell was tried, and no second code has repeated a film.", "lab_check": "Against hydroxyls' measured O 1s shifts in eight crystalline hydroxides and oxyhydroxides, r²SCAN's were 14% (0.16 eV) off on average, mostly too small, which passes our bar of 25%. LAK's and HSE06's were 12% off. In amorphous InGaZnO₄, ZnGa₂O₄ and ZnAl₂O₄, seven separations of O 1s from a metal's line, less the same in that metal's own oxide, were 92% (0.23 eV) off in r²SCAN, which misses that bar, though the sources themselves scatter by 0.1 to 0.3 eV. The shifts of metal–metal bonds in GaSe and InSe had the right sign and were 33% too small, but are too few for a test. No shift at a vacancy or a hydride was checked.", "series": "XPS shifts: added H atoms in amorphous In–Ga–Zn oxide (In:Ga:Zn = 10:1:1)", "cell": {"name": "cell 7, site 121", "atoms_with_no_defect": "In60 Ga6 Zn6 O105", "side_Å": 13.43, "film's_density_g/cm³": 6.57}, "charge": "−1", "hydrogen_is": "a hydroxyl", "atoms_within_4_Å_of_the_defect_or_described_below,_by_their_numbers_in_this_cell,_xyz_in_Å": "H 177: 0.00 0.00 0.00; O 147: 0.67 0.55 -0.44; O 102: -1.43 -0.73 1.23; Ga 61: -0.24 -0.46 2.67; Zn 71: 1.71 1.76 1.22; In 49: -0.13 2.21 -1.64; O 103: 0.42 1.25 2.53; O 121: -2.13 1.84 -0.85; O 143: 1.27 -1.45 2.23; In 41: -2.83 0.75 0.82; O 126: -1.14 -1.32 -2.55; In 27: 2.65 0.26 -1.70; In 25: 0.41 -2.54 -1.84; O 112: -0.59 -3.21 -0.03; In 45: -2.48 -2.44 0.39; O 157: 2.90 1.95 -0.38; O 131: -3.46 -0.79 -0.68; O 158: 1.44 1.39 -3.01; In 48: -2.73 0.37 -2.36; O 98: 2.21 -1.66 -2.60; O 141: 3.72 -0.86 -0.29; In 7: 0.84 -3.50 1.49; O 125: -2.41 2.28 2.15; O 83: -1.26 1.58 -3.41", "about_this_form": ["In r²SCAN this form's highest filled level lies over the conduction edge or within 0.3 eV of it, so in a larger cell the band may take its electrons.", "Its H is bonded as at charge +1, and metals nearby trap the two further electrons. Except in Ga-rich films with no In, such forms nearly always lie over their site's form at +1 in HSE06, even with the Fermi level at the conduction edge.", "The film doesn't go back once this defect is undone, so its changes include a lasting rearrangement."], "atoms": [{"line": "O 1s of atom 147", "is": "a hydroxyl's O", "neighbours_(and_how_many_O_each_metal_has)": "In at 2.20 Å (4 O), Zn at 2.30 Å (5 O), In at 2.37 Å (6 O); H at 0.976 Å", "from_the_defect_Å": 0.98, "in_the_perfect_film": "In at 2.04 Å (5 O), In at 2.07 Å (5 O), In at 2.23 Å (6 O)", "moved_from_there_Å": 1.04, "initial-state_shift_in_r²SCAN_eV": 0.37, "of_which_the_change_from_the_perfect_film_eV": 0.57, "shift_with_the_hole_eV": {"r²SCAN": 0.92, "LAK": 1.05, "HSE06": 0.89}}, {"line": "In 3d of atom 49", "is": "a metal with a share of the trapped electrons", "neighbours": "O at 2.19, 2.19, 2.20 and 2.24 Å; nearest metal In at 3.01 Å", "from_the_defect_Å": 2.76, "in_the_perfect_film": "O at 2.04, 2.05, 2.07, 2.28 and 2.55 Å; nearest metal In at 3.14 Å", "moved_from_there_Å": 0.88, "s_electrons_gained_in_r²SCAN": 0.12, "initial-state_shift_in_r²SCAN_eV": 0.3, "of_which_the_change_from_the_perfect_film_eV": 0.06, "shift_with_the_hole_eV": {"r²SCAN": -0.29, "LAK": -0.32, "HSE06": -0.33}}], "other_atoms_within_4_Å": {"columns": "the atom (and its neighbours), its distance from the defect in Å, its initial-state shift in r²SCAN, and the change in that from the perfect film, in eV", "rows": ["O 102 (In2Ga) 2.02 -0.09 0.23", "Ga 61 (4 O) 2.72 -0.38 -0.26", "Zn 71 (5 O, was 4 O) 2.74 -0.05 -0.39", "O 103 (InGaZn, was In2GaZn) 2.86 -0.43 -0.88", "O 121 (In4) 2.94 -0.16 0.04", "O 143 (In2Ga) 2.94 -0.20 -0.28", "In 41 (5 O, was 6 O) 3.04 -0.45 -0.03", "O 126 (In2Ga, was In3Ga) 3.09 -0.22 -0.16", "In 27 (6 O, was 5 O) 3.16 -0.34 -0.08", "In 25 (5 O, was 6 O) 3.16 0.33 0.18", "O 112 (In4) 3.27 0.35 0.40", "In 45 (6 O) 3.50 0.34 0.37", "O 157 (In3Zn) 3.51 0.46 -0.32", "O 131 (In4) 3.62 0.20 0.45", "O 158 (In3Zn, was In3) 3.62 -0.38 -0.55", "In 48 (6 O) 3.63 -0.23 -0.09", "O 98 (In4) 3.79 0.17 0.39", "O 141 (In3) 3.83 -0.34 0.07", "In 7 (6 O) 3.89 -0.34 -0.14", "O 125 (In3) 3.95 -0.66 0.00", "O 83 (In3Zn) 3.96 -0.01 -0.10"]}, "initial-state_shifts_in_r²SCAN_of_the_cell's_104_O_other_than_a_hydroxyl's": {"mean_change_from_the_perfect_film_of_the_13_within_4_Å_eV": -0.05, "greatest_eV": {"here": 0.77, "at_the_same_sites_in_the_perfect_film": 0.99}, "number_over_+0.8_eV": {"here": 0, "at_the_same_sites_in_the_perfect_film": 1}}, "rough_addition_to_the_shifts_beside_the_defect_if_it_were_alone,_with_no_background_or_free_carriers,_as_a_point_charge_in_the_film's_calculated_static_permittivity_eV": -0.17, "mean_seconds_for_one_hole_on_16_vCPUs,_with_the_last_two_starting_from_r²SCAN's_orbitals": {"the start in PBEsol": 296, "r²SCAN": 441, "LAK": 638, "HSE06": 2975}, "run_times": ["r²SCAN ground state, with core levels and field gradients, in VASP, 2 runs (177 to 178 atoms): 613 to 959 s each on 16 vCPUs (AMD EPYC).", "single points with a core hole in r²SCAN, then LAK, then HSE06, in VASP, 2 runs (178 atoms): 3,592 to 5,109 s each on 16 vCPUs (AMD EPYC, Intel Xeon).", "LAK ground state, with core levels and field gradients, in VASP (178 atoms): 846 s on 16 vCPUs (AMD EPYC).", "HSE06 ground state, with core levels and field gradients, in VASP (178 atoms): 2,761 s on 16 vCPUs (AMD EPYC)."]}